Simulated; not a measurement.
{"formula": "Rb2Hg2PdCl8", "space_group": "C2/m", "property": "large polarons", "method": {"name": "r²SCAN+rVV10, by Fröhlich's model and Feynman's solution of it, from the band masses, the Born charges and the vibrations at Γ, with the response to a field in r²SCAN", "program": "dft", "known_error": "In our tests on six simple semiconductors and halides, the electrons' coupling lay within 20% of the value that follows from measurements in five (listed by Devreese, arXiv:cond-mat/0004497) and was half of it in CuCl (whose measured phonon we took from memory), and holes, edges of d or f bands and compounds of Pb, Bi or Po weren't tested."}, "notes": ["Spin–orbit coupling is left out. Where an edge is made of the levels of Hg, other than s levels, it can change that carrier's mass severalfold, and the other values change with the mass.", "Masses are in electron masses, at the polar phonons' energy from each band edge, and α is the Fröhlich coupling. The model leaves out short-range forces, which can trap a carrier whatever its α.", "Here k is in the reciprocal vectors of the cell that is given.", "The remaining notes are on the crystal's structure and ground state.", "In our tests on compounds of Rh, Ir, Pd, Pt or Au with oxygen or a halogen, the gap in r²SCAN+rVV10 was typically 30 to 50% narrower than HSE06's, which may itself be too wide."], "values": {"electron_frohlich_coupling": 8.46, "electron_polaron_binding_meV": null, "electron_polaron_mass_m_e": null, "hole_frohlich_coupling": 10.0, "hole_polaron_binding_meV": null, "hole_polaron_mass_m_e": null, "mean_longitudinal_polar_phonon_meV": 15}, "structure": {"cell": {"a": 11.426, "b": 6.698, "c": 9.665, "beta": 109.36}, "sites": [["Rb", "4i", 0.3969, 0, 0.172], ["Hg", "4i", 0.1335, 0, 0.4015], ["Pd", "2a", 0, 0, 0], ["Cl", "4i", 0.0844, 0, 0.6937], ["Cl", "4i", 0.3503, 0, 0.5051], ["Cl", "8j", 0.1341, 0.2412, 0.1361]], "relaxed_in": "r²SCAN+rVV10", "starting_structure": "a calculated one from the Materials Project"}, "ground_state": {"method": "r²SCAN+rVV10", "program": "dft", "energy_above_hull_meV_per_atom": 0, "magnetic_order": "none"}, "notes_on_the_results": {"notes": ["ε∞ is 3.38 and ε₀ is 7.70, and 1/ε∞ − 1/ε₀, as a mean over directions, is 0.163. The longitudinal polar modes that screen most lie between 8 and 41 meV. One mean stands for them only roughly.", "Electrons, at a point near k = (0.03, 0.48, 0.38): the conductivity mass is 2.1, and α uses ⟨√m⟩² = 2.8. Summed over the polar modes, α is 8.46, and with a mean phonon of 15 meV the length √(ħ/2mω) is 9.3 Å. The polaron is bound by 162 meV, and its mass is 220. With the band's anisotropy, the coupling adds to the polaron's mass, to first order, as α = 12.73 would in a round band. By direction and band, the masses run from about 0.89 to 32 or more, so one mass stands for them only roughly. The polaron's binding and mass count as no value, since so strongly coupled a carrier may well trap itself and hop, which a large polaron's model doesn't describe. The conductivity mass and the polaron's mass are unsure, since they depend on how the band is interpolated and averaged between the calculated directions.", "Holes, at the zone-boundary point k = (0.5, 0.5, 0): the conductivity mass is 4.0, and α uses ⟨√m⟩² = 4.1. Summed over the polar modes, α is 10.01, and with a mean phonon of 15 meV the length √(ħ/2mω) is 7.9 Å. The polaron is bound by 201 meV, and its mass is 620. With the band's anisotropy, the coupling adds to the polaron's mass, to first order, as α = 12.27 would in a round band. By direction and band, the masses run from about 2.0 to 15 or more, so one mass stands for them only roughly. The polaron's binding and mass count as no value, since so strongly coupled a carrier may well trap itself and hop, which a large polaron's model doesn't describe.", "Each band within 0.12 eV of an edge is calculated out to 0.4 Å⁻¹ from it, and interpolated smoothly between the calculated directions. The conductivity mass is from the carriers' mean squared speed in those bands, by Boltzmann's weights. Their kT is set to two fifths of the phonons' energy, so that a parabolic band's current would be carried at that energy.", "For the coupling and the range of masses, a band is taken as a parabola in each direction, which understates α and the polaron's mass where it flattens further out. Where it doesn't reach the phonons' energy, the parabola is fitted where it comes nearest to that, and is rough. In the coupling, a split-off band counts by its Boltzmann factor at 300 K, or is left out if it's over 0.04 eV away and flat in some direction. A polaron's mass is the conductivity mass times the factor that Feynman's whole solution gives for the ellipsoid that best fits its band."]}, "run_times": {"this_property": ["r²SCAN+rVV10 finite-difference Γ-point phonons with their ground state (13 atoms, 48 k-points): 66 s on 16 vCPUs (AMD EPYC).", "r²SCAN DFPT permittivity and Born charges with their ground state (13 atoms, 48 k-points, further k-points of its own for the field's response): 20 s on 16 vCPUs (AMD EPYC).", "r²SCAN+rVV10 single point with band energies, 2 runs (13 atoms, 30 k-points): 15 s (bands at 393 k-points) and 16 s (bands at 189 k-points) on 16 vCPUs (AMD EPYC).", "r²SCAN+rVV10 single point with band energies, 2 runs (13 atoms, 30 k-points): 8 s (bands at 1 k-point) and 11 s (bands at 15 k-points) on 4 vCPUs (AMD EPYC).", "Together these used 32 vCPU-minutes."]}}